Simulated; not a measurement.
{"formula": "SrO", "space_group": "Fm-3m", "property": "relaxed structure and ground state", "method": {"name": "AM05", "program": "VASP 6.6.1", "in_general": "The crystal is relaxed with density functional theory in VASP, a plane-wave PAW code, using AM05, a GGA functional, with spin. DFT starts from a learned potential's guess (PET-MAD or PET-OMat) where that lies near the starting structure, and from the starting structure too where the guess goes far. A few collinear magnetic orders are tried wherever a moment survives, and the relaxation keeps the starting symmetry unless such an order lowers it. All this is at 0 K, for perfectly ordered crystals, without zero-point energy, spin–orbit coupling, a Hubbard U or long-range dispersion forces. VASP gives the energies, forces and stresses, and our own optimiser moves the atoms and the cell, with the stress corrected for the finite cutoff."}, "values": {"volume_Å3_per_atom": 16.99, "density_g_per_cm3": 5.06, "band_gap_eV": 3.27, "least_direct_gap_eV": 3.34, "magnetic_order": "none"}, "structure": {"cell": {"a": 5.142}, "sites": [["Sr", "4a", 0, 0, 0], ["O", "4b", 0.5, 0.5, 0.5]], "relaxed_in": "AM05", "starting_structure": "a measured one from the Crystallography Open Database", "before_relaxation": {"space_group": "Fm-3m", "cell": {"a": 5.143}, "sites": [["Sr", "4a", 0, 0, 0], ["O", "4b", 0.5, 0.5, 0.5]]}}, "measured": ["Measured at 298 K: a = 5.161 Å (Verbraeken et al., Journal of Materials Chemistry, 2009; COD 7200689). The relaxed volume is 1.1% smaller.", "The calculation began from the structure of COD 7102430 (Hayward, Chemical Communications, 2004, doi:10.1039/b312792c)."], "notes_on_the_results": {"notes": ["Relaxed SrO: space group Fm-3m, 2 atoms in the primitive cell, 16.99 Å³ per atom, 5.06 g/cm³", "Neighbours: Sr has 6 O at 2.57 Å [SrO₆ octahedron]. O has 6 Sr at 2.57 Å. The shortest Sr–Sr distance is 3.64 Å.", "Elemental O couldn't be calculated in AM05, so there is no formation energy.", "Magnetism: no moments survive from a start with parallel spins.", "Band gap (AM05): 3.27 eV, indirect, from Γ to X. The least direct gap is 3.34 eV, at X."]}, "run_times": {"this_calculation": ["VASP, AM05 single point, 2 runs (2 atoms): 8 s (5×5×5 k-mesh, spin-polarised, light settings) and 10 s (8×8×8 k-mesh) on 16 vCPUs (AMD EPYC).", "The learned potential PET-OMat, finite-difference Hessian to precondition DFT's relaxation (2 atoms): 9 s on 4 vCPUs (AMD EPYC).", "VASP, AM05 relaxation (2 atoms, 5×5×5 k-mesh, 3 steps): 19 s on 16 vCPUs (AMD EPYC).", "VASP, AM05 single point with band energies (2 atoms, 7×7×7 k-mesh, bands at 77 k-points): 15 s on 16 vCPUs (AMD EPYC).", "Together these used 14 vCPU-minutes."]}}